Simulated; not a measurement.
{"formula": "MnAl2O4", "space_group": "Fd-3m", "property": "the elastic constants, and the bulk, shear and Young's moduli", "method": {"name": "small strains, starting from the crystal as relaxed in revPBE", "program": "our DFT code", "run_in": "revPBE", "as_run": ["Our DFT code strained the relaxed crystal, in revPBE."], "in_general": "The cell is strained slightly along each independent direction, its atoms are relaxed, and the elastic constants are read from the stresses, in the ground state's own method and magnetic order. The moduli are Hill's means for a dense polycrystal at 0 K. They say how a perfect crystal gives at first, and nothing of when it yields or breaks. Our DFT code, VASP or ABINIT gives the forces and stresses, and our own scripts fit the constants to them. Outside our DFT code they also relax the atoms, and they correct VASP's stress for its cutoff."}, "notes": ["Our DFT code strained the relaxed crystal, in revPBE."], "structure": {"origin_choice": 2, "cell": {"a": 8.321}, "sites": [["Mn", "8a", 0.125, 0.125, 0.125], ["Al", "16d", 0.5, 0.5, 0.5], ["O", "32e", 0.2661, 0.2661, 0.2661]], "relaxed_in": "revPBE", "starting_structure": "a calculated one from the Materials Project"}, "values": {"bulk_modulus_in_GPa": 171, "shear_modulus_in_GPa": 74, "Young's_modulus_in_GPa": 194}, "notes_on_the_results": {"notes": ["Elastic constants in GPa (atoms relaxed under strains of about 1%): C₁₁ = 241, C₁₂ = 136, C₄₄ = 93.6.", "A polycrystal, by Hill's mean: bulk modulus 171 GPa, shear modulus 74.1 GPa, Young's modulus 194 GPa, Poisson's ratio 0.31."]}, "run_times": {"this_calculation": ["Our DFT code, revPBE relaxation in a fixed cell for the elastic constants, 2 runs (14 atoms, 5×5×5 k-mesh, spin-polarised, 3 steps): 8 to 12 s each on 16 vCPUs (AMD EPYC).", "Our DFT code, revPBE relaxation in a fixed cell for the elastic constants (14 atoms, 5×5×5 k-mesh, spin-polarised, 3 steps): 10 s on 4 vCPUs (Intel Xeon).", "Together these used 6.0 vCPU-minutes."]}}